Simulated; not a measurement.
{"formula": "NiZnGa", "space_group": "Pmmm", "property": "relaxed structure and formation energy", "method": {"name": "r²SCAN", "program": "dft", "known_error": "On alloys and other crystals with few anions or none in our tests, it missed measured formation enthalpies by 0.05 eV per atom and volumes by 1.5% on average. Its competing phases and elements may have used any of our builds. Put on one zero, their energies agreed within 0.13 meV per atom in nine of ten, but about one magnetic run in fifty ended in another state."}, "notes": ["A learned potential took the relaxation's first steps, and DFT finished it. No distortion of lower symmetry was looked for, except any that an order of spins or orbitals brings, so the crystal may be unstable against one.", "The hull is built from a list of measured and predicted phases of these elements, in the same method. Most of those were relaxed by a learned potential and then loosely by DFT, which in a few left the potential's cell as it was.", "In our tests the cohesive energies of 22 transition metals missed by 0.4 eV per atom on average, and a compound carries its elements' errors in proportion.", "The states at the Fermi level are averaged over about 0.1 eV.", "The formation energy is relative to ferromagnetic fcc Ni, hcp Zn and α-Ga."], "values": {"formation_energy_eV_per_atom": -0.279, "energy_above_hull_meV_per_atom": 50, "cohesive_energy_eV_per_atom": 3.27, "band_gap_eV": 0.0, "states_at_fermi_level_per_eV_per_atom": 0.36, "unenhanced_sommerfeld_coefficient_mJ_per_K2_per_mol_of_atoms": 0.84, "density_g_per_cm3": 7.27, "volume_Å3_per_atom": 14.76, "magnetic_order": "none", "dimensions_of_bonding": 3, "is_polar": false, "nearest_neighbours_Å": {"Ni–Ga": 2.41, "Ni–Zn": 2.47}, "neighbours": {"Ni": "4 Ga at 2.41 Å, 4 Zn at 2.47 Å and 2 Ni at 2.59 Å", "Zn": "4 Ni at 2.47 Å, 2 Zn at 2.59 Å and 4 Ga at 2.92 Å", "Ga": "4 Ni at 2.41 Å, 2 Ga at 2.59 Å and 4 Zn at 2.92 Å"}, "lowest_mixture_of_other_formulas": [{"formula": "Ni2Ga3", "space_group": "P-3m1", "share_of_atoms": 0.48, "formation_energy_eV_per_atom": -0.426, "structure_is_from": "the Materials Project"}, {"formula": "Ni16Zn53", "space_group": "Cmce", "share_of_atoms": 0.414, "formation_energy_eV_per_atom": -0.201, "structure_is_from": "the Materials Project"}, {"formula": "Ni3ZnGa3", "space_group": "Ia-3d", "share_of_atoms": 0.105, "formation_energy_eV_per_atom": -0.393, "structure_is_from": "the Materials Project"}], "energy_above_that_mixture_meV_per_atom": 50}, "structure": {"cell": {"a": 2.594, "b": 4.057, "c": 4.208}, "sites": [["Ni", "1a", 0, 0, 0], ["Zn", "1d", 0.5, 0, 0.5], ["Ga", "1f", 0.5, 0.5, 0]], "relaxed_in": "r²SCAN", "before_relaxation": {"source": "a calculated one from the Alexandria database", "space_group": "Pmmm", "cell": {"a": 2.64, "b": 4.101, "c": 4.262}, "sites": [["Ni", "1a", 0, 0, 0], ["Zn", "1d", 0.5, 0, 0.5], ["Ga", "1f", 0.5, 0.5, 0]]}}, "notes_on_the_results": {"notes": ["Another structure of this formula, one from Alexandria in space group P4_2/mmc, lies 8 meV per atom below the crystal. That structure has a formation energy of −0.287 eV per atom and 14.7 Å³ per atom, and is listed with 6 atoms in its primitive cell. On its own mesh of k-points, that structure's gap is zero in r²SCAN.", "No lower state came from starting with parallel spins."]}, "run_times": {"relaxation_and_ground_state": ["The learned potential PET-OMat, first guess at the structure, which DFT may not use (3 atoms): 7 s on 4 vCPUs (AMD EPYC).", "r²SCAN single point, 4 runs (3 atoms): from 4 s (756 k-points, light settings) to 9 s (756 k-points, spin-polarised, light settings) on 4 vCPUs (Intel Xeon), summing to 24 s.", "r²SCAN relaxation (3 atoms, 840 k-points, 6 steps): 16 s on 4 vCPUs (Intel Xeon).", "r²SCAN relaxation (3 atoms, 4,752 k-points, 5 steps): 16 s on 16 vCPUs (Intel Xeon).", "r²SCAN single point with band energies (3 atoms, 980 k-points, bands at 714 k-points): 8 s on 4 vCPUs (Intel Xeon).", "Together these used 7.9 vCPU-minutes."]}}